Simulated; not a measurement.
{"formula": "LuFeH5", "space_group": "Cmcm", "property": "spin–orbit splittings at the band edges", "method": {"name": "r²SCAN with spin–orbit coupling", "program": "dft", "known_error": "In our tests on 11 semiconductors with no atom heavier than tellurium, r²SCAN's split-off energies were typically 5% under the measured ones (in Carrier and Wei, arXiv:cond-mat/0403409), while its gaps are usually too narrow, and its spin splittings have had only one test against measurement (Sakano et al., arXiv:1205.3005)."}, "notes": ["The bands, and so the gap, were made self-consistent with spin–orbit coupling, with no atom moved.", "The crystal has an inversion, which with time reversal keeps every level twofold, so no band's spins are split.", "Coordinates of k are in the reciprocal axes of the conventional cell.", "The remaining notes are on the crystal's structure and ground state.", "The gap in r²SCAN is typically 20 to 30% too narrow, by our tests."], "values": {"r²SCAN_gap_without_the_coupling_eV": 1.5, "r²SCAN_gap_with_the_coupling_eV": 1.5, "valence_top_at": "near k = (0.02, 0.98, 0)", "conduction_bottom_at": "near k = (0.29, 0, 0.23)", "valence_spin_splitting_meV": 0, "valence_spin_splitting_coefficient_α_eV_Å": 0, "conduction_spin_splitting_meV": 0, "conduction_spin_splitting_coefficient_α_eV_Å": 0}, "structure": {"cell": {"a": 4.489, "b": 7.885, "c": 5.792}, "sites": [["Lu", "4c", 0, 0.3318, 0.25], ["Fe", "4a", 0, 0, 0], ["H", "4c", 0, 0.8986, 0.25], ["H", "16h", 0.2471, 0.3755, 0.5659]], "relaxed_in": "r²SCAN", "starting_structure": "a guess, made by putting other elements into another crystal's structure, and relaxing or resizing it with learned potentials"}, "ground_state": {"method": "r²SCAN", "program": "dft", "energy_above_hull_meV_per_atom": 0, "magnetic_order": "none"}, "notes_on_the_results": {"notes": ["Without the coupling, neither edge is a threefold level that lies clear of the other bands, so no split-off energy is given."]}, "run_times": {"this_property": ["r²SCAN+SOC single point with band energies (14 atoms, 90 k-points, with a search for the band edges over many further k-points): 11 s on 16 vCPUs (AMD EPYC)."]}}